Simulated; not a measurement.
{"formula": "Nb2WMo2", "space_group": "Cmcm", "property": "Bader charges", "method": {"name": "r²SCAN, with Bader's analysis of the density", "program": "our DFT code", "known_error": "In our tests on over 100 crystals, our DFT code's and VASP's mean charges of an element differed by 0.01 e in the median, and by about 0.3 e at most, in perchlorates, where our DFT code's match a calculation with all the electrons."}, "notes": ["Sites are numbered by element in the order of the structure's list, and are given only where an element's atoms differ by 0.05 e or more.", "A Bader charge is not an oxidation state: in a salt it's usually smaller, and in an alloy it also counts how the atoms share the space.", "Our own script averages the atoms' charges, and gives any maximum of the density on a bond between two like atoms of a non-metal or metalloid to those atoms.", "Electrons between the atoms, as in an electride, count as an atom's unless the density has a maximum there.", "The values leave out spin–orbit coupling."], "structure": {"cell": {"a": 3.206, "b": 22.651, "c": 4.552}, "sites": [["Nb", "4c", 0, 0.05, 0.25], ["Nb", "4c", 0, 0.8496, 0.25], ["W", "4c", 0, 0.6531, 0.25], ["Mo", "4c", 0, 0.2487, 0.25], ["Mo", "4c", 0, 0.449, 0.25]], "relaxed_in": "r²SCAN", "starting_structure": "a calculated one from the Alexandria database"}, "values": {"mean_charges_e": {"Nb": 0.64, "W": -0.61, "Mo": -0.33}, "charges_of_unlike_sites_e": {"Mo1": -0.11, "Mo2": -0.55}, "mean_basin_volumes_Å3": {"Nb": 14.7, "W": 18.9, "Mo": 17.2}}, "ground_state": {"method": "r²SCAN", "program": "our DFT code", "energy_above_hull_meV_per_atom": 23, "magnetic_order": "none"}, "run_times": {"this_property": ["Our DFT code, r²SCAN single point with Bader charges (10 atoms, 540 k-points): 56 s on 4 vCPUs (AMD EPYC)."]}}